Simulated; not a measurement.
{"step": "SiHN(C(CH3)(NCH3))(CH3)* → Me-amd* + SiH*", "abbreviations": {"Me-amd": "N,N'-dimethylacetamidinate, C4H9N2"}, "face": "Ru(10-15)", "about": "Part of a network of reactions for the thermal atomic layer deposition of Ru on itself. The slab was cut from the crystal at rev-vdW-DF2's lattice (a = 2.711, c = 4.276 Å), and is 7.2 Å thick, with its lowest 50% of atoms held. It has narrow (0001) terraces, between steps of both close-packed sorts. In rev-vdW-DF2's tests of this slab with Cl, CO and an adatom, a finer k-mesh than the energies' moved an energy of adsorption by up to 0.01 eV (0.6%), a wider cell (where the site was the same) by 0.01 eV (0.6%), and more held layers by 0.13 eV (7.0%), where the percentages are of those energies' mean size.", "method": "Plane-wave PAW DFT in our DFT code. rev-vdW-DF2 made the structures and vibrations, from starts that learned potentials proposed, and r²SCAN+rVV10, optB88-vdW and RPBE are single points on those structures. optB88-vdW is close kin to rev-vdW-DF2, so their agreement shows little, and RPBE has no dispersion, so it binds large fragments too weakly. A star marks what is adsorbed. Each fragment is alone in its cell on a clean face, where a film that grows is crowded and rough. Energies are electronic, with no zero-point energy unless they say so. The slab is Ru80, with its lowest 40 atoms held, in a cell of 1.35 nm² by 25 Å, with a dipole correction. Its k-mesh is 2×2 shifted for structures and 3×3 for energies, which are extrapolated from a Gaussian smearing of 0.2 eV. Each energy had a search for lower electronic states. rev-vdW-DF2's also tested for a magnet, and the other methods have spin only where it found one. Wavenumbers are with the slab held still, so by the reduced mass the stretch of a bond to one of its atoms is too low, by up to about half where that atom is much the lighter. Reactants and products are each at their lowest found, and apart, from runs that aren't among those timed here. Atoms count as bonded within 1.22 times the sum of their covalent radii plus 0.1 Å, and hollows of different stacking aren't told apart.", "search": "The learned potential PET-MAD began 18 scans and 40 guesses with the bonds half made, and refined the lowest, which it also tried at 24 other places. Another learned potential climbed from 32 copies of the lowest tops. A second search began from a low pose of SiHN(C(CH3)(NCH3))(CH3)* that DFT had relaxed. DFT tried 4 of the lowest paths, and a lower one may exist. Moves between sites and conformers are taken to be faster than the step. One calculator jumped between all these structures, which is the likely cause of any warning on its trajectory's energy.", "known_errors": ["Against 15 barriers of small molecules on Ru, Rh, Ir and NiAl, derived from measurements (three are those of functionals that match molecular beams, one of them RPBE), the mean absolute error was 0.41 eV (46% of the mean size) in rev-vdW-DF2, 0.50 (55%) in r²SCAN+rVV10, 0.35 (39%) in optB88-vdW and 0.16 (18%) in RPBE. On average rev-vdW-DF2 put the 7 from the gas 0.56 eV (77%) too low, the 5 splittings on the surface 0.29 eV (31%) too low and the 3 recombinations 0.28 eV (22%) too high. In rev-vdW-DF2, 29 differences between them of over 0.2 eV (0.87 on average) were 58% off, and 86% had the right sign. So rev-vdW-DF2 missed our pass mark (0.2 eV and 25%, with differences under 50% off and 85% right in sign). RPBE met it. Trends between faces are barely tested. No measured case had a halogen, a precursor or a large ligand, or was on Mo or a silicide.", "A random 162 steps were searched again on PET-MAD alone, about three times as hard and from another seed. In rev-vdW-DF2 its top was over 0.1 eV lower (about 14% of a typical barrier) in 24, and that much higher in 11. Only 10 of the lower ones were converged saddles that lead to the products, and those were at most 0.5 eV lower.", "As a test of the program alone, VASP made r²SCAN+rVV10 single points on the same structures for 1099 steps of smaller fragments without spin. Its barriers differed from our DFT code's by a mean 0.004 eV (0.6% of their mean size), and by at most 0.03."], "outcome": "The top is a saddle that was converged on DFT's forces, with a negative curvature along its mode. DFT relaxations from its two sides gave the structures before and after it. Those could stop at 0.05 eV/Å, so either may be a shelf and no true minimum.", "reaction_energy_eV": {"rev-vdW-DF2": -0.57, "r²SCAN+rVV10": -0.73, "optB88-vdW": -0.65, "RPBE": -0.96, "range": "0.39 eV, 54% of their mean size (0.16 eV without RPBE)", "signs": "agree"}, "in_rev-vdW-DF2": {"apart": {"SiHN(C(CH3)(NCH3))(CH3)*": "N to 2 Ru; C to 1 Ru; N to 1 Ru; Si to 5 Ru; H to 1 Ru", "Me-amd*": "N to 1 Ru (×2)", "SiH*": "Si to 5 Ru; H to 1 Ru"}, "along_the_path": {"before": {"eV_against_the_top_on_the_structures_mesh": -0.88, "parting_N11–Si16_Å": 1.88, "bonded": "N to 2 Ru; C to 1 Ru; N to 1 Ru; Si to 5 Ru; H to 1 Ru"}, "top": {"eV_against_the_top_on_the_structures_mesh": 0.0, "parting_N11–Si16_Å": 2.59, "bonded": "N to 2 Ru; C to 1 Ru; N to 1 Ru; Si to 5 Ru; H to 1 Ru"}, "after": {"eV_against_the_top_on_the_structures_mesh": -0.46, "parting_N11–Si16_Å": 3.21, "bonded": "N to 2 Ru (×2); C to 1 Ru; Si to 5 Ru; H to 1 Ru"}}, "at_the_top": {"bonds_to_the_slab_Å": {"N5–Ru(s)": [2.1, 2.11], "C6–Ru(s)": [2.15], "N11–Ru(s)": [2.09], "Si16–Ru(s)": [2.37, 2.55, 2.56, 2.61, 2.62], "H17–Ru(s)": [1.73]}, "own_bonds_Å": {"C1–N5": 1.46, "N5–C6": 1.4, "C6–C7": 1.51, "C6–N11": 1.44, "N11–C12": 1.47, "Si16–H17": 1.78}, "bader_charge_e": -0.34, "bader_charges_e": {"C1": 0.33, "N5": -1.04, "C6": 0.6, "C7": 0.02, "N11": -1.0, "C12": 0.31, "Si16": 0.64}, "work_function_eV": {"clean": 4.87, "with_it": 4.22}, "d_band_centre_of_the_bonded_atoms_when_clean_eV": -1.44, "largest_move_of_a_slab_atom_Å": 0.12, "wavenumbers_cm-1": "281i 89 116 124 139 150 160 173 195 212 238 261 299 308 340 354 439 477 536 584 672 736 882 995 1011 1058 1071 1076 1094 1125 1183 1278 1349 1373 1391 1413 1414 1420 1424 1431 1435 1489 2888 2913 2915 2949 2981 2986 2998 3014 3032"}}, "run_times": ["a search for a fragment's poses with the learned potential PET-MAD (97 atoms): 878 s on 16 vCPUs (AMD EPYC).", "a search for a step's saddles with the learned potential PET-MAD, 2 runs (97 atoms): 912 to 1,915 s each on 16 vCPUs (AMD EPYC).", "rev-vdW-DF2 search for a saddle and its ends in our DFT code, with the learned potential PET-MAD choosing the steps, 2 runs (97 atoms): 1,529 to 2,985 s each on 16 vCPUs (AMD EPYC, Intel Xeon).", "rev-vdW-DF2 relaxation of a slab in our DFT code (80 atoms): 45 s on 16 vCPUs (AMD EPYC).", "rev-vdW-DF2 single point on a slab in our DFT code, with a search for lower electronic states, 3 runs (80 to 97 atoms): 31 to 448 s each on 16 vCPUs (AMD EPYC).", "r²SCAN+rVV10 single point on a slab in our DFT code, with a search for lower electronic states, 2 runs (80 to 97 atoms): 170 to 275 s each on 16 vCPUs (AMD EPYC).", "optB88-vdW single point on a slab in our DFT code, with a search for lower electronic states, 2 runs (80 to 97 atoms): 45 to 98 s each on 16 vCPUs (AMD EPYC).", "RPBE single point on a slab in our DFT code, with a search for lower electronic states, 2 runs (80 to 97 atoms): 39 to 71 s each on 16 vCPUs (AMD EPYC).", "searches for saddles and their ends with a learned potential, and not DFT (97 atoms): 37 s on one shared H100.", "rev-vdW-DF2 force constants of an adsorbate by finite differences in our DFT code, 3 runs (97 atoms): 636 to 1,839 s each on 16 vCPUs (AMD EPYC, Intel Xeon)."]}